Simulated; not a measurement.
{"case": "In in place of Si at the interface of NiSi(001) on Si(001)", "method": "The results below are calculated by density functional theory, and not measured. Each follows the name of its functional. The learned potential PET-MAD relaxed 297 starting structures. From its lowest, undistorted sites and displacements of the best, r²SCAN in our DFT code (PAW, 500 eV, Gaussian smearing of 0.1 eV) relaxed 32 to 0.02 eV/Å on a shifted 3×2 k-mesh, and gave the listed sites' values on 5×4. The slab has a dipole correction. Its two ends are held, at the distance that PET-MAD's relaxation or else the clean cell gave, unless r²SCAN's stress across it was over 0.3 GPa and so reset that. HSE06, also in our DFT code, ran on the whole cell at r²SCAN's structures. Its value is its difference from r²SCAN on 3×2, added to r²SCAN's. Taking that on 2×2 instead moves the energies and shifts that are given by up to 0.08 eV. For 2 of HSE06's sites our DFT code warned that a state with a gap or unpaired electrons might lie lower, which wasn't pursued. Band edges are the bulk crystal's in the same functional, placed in the cell by the potential at its atoms. For the lower density, only each region's lowest site, and any undistorted rival of a distorted one, were relaxed again by r²SCAN in a wider cell, with spin where they had it and values on 2×3. The meshes leave a change of under about 0.03 eV between the densities unresolved. A site has spin only where a moment is given. Nothing has spin–orbit coupling.", "check_against_measurements": "This method failed its check against measurements: r²SCAN missed 14 segregation and partition energies at silicides and germanides by 0.46 eV (root mean square), against 0.28 eV for guessing zero, though nearly all of those rest on one study each and about half weren't at equilibrium. Its shifts at the lowest site missed 22 measured changes in the effective barrier, mostly at unknown densities of dopant, by 0.26 eV, against 0.29 eV for guessing no change, and had the right sign for only 11 of the 15 that were 0.1 eV or more. No measurement tested the segregation energy from the semiconductor's interior, which site is lowest, the barriers themselves, or any value in HSE06 or at the lower density.", "numerical_checks": "In 24 cases at contacts, r²SCAN single points in VASP came within 0.08 eV of our DFT code's for one segregation energy each and any shift, and a finer k-mesh moved those by up to 0.04 eV. A longer search found no lower site for that energy but for a form of Se in Si that only a dense sheet can take. A slab thinner by a fifth moved four dopants' energies at one contact by up to 0.07 eV from the semiconductor's interior and 0.13 eV from the metal's.", "limits": "This is one ordered interface at 0 K, with one dopant atom in each cell. It has no steps, dislocations, vacancies, clusters or second phases, which can dominate a real sample, and nothing tests whether so much of the dopant would dissolve.", "interface": "Calculated figures here are r²SCAN's, unless another method is named. NiSi (MnP type, space group Pnma, with a = 5.11, b = 3.35 and c = 5.57 Å before straining) is laid with its (001) face on Si(001), and its [2 1 0] direction along the semiconductor's [0 1 0]. The semiconductor has r²SCAN's own lattice, and the contact is strained to fit it, by +1.3% along that direction and +2.7% across it, with a shear strain of 0.5%. That leaves it under a mean tension of 3.5 GPa, which a relaxed film lacks. That stress lowers a dopant's energy inside the contact by about 0.11 eV for each 5 Å³ that it adds, and does the opposite for one that shrinks the crystal. This orientation was picked because it fits a small cell, and needn't be the one in which a real film grows. The Si ends in a plane of 5 Si (a whole one has 6), with 1 bond between those atoms. The next plane has 1 Ni, and the one over it 6 Si. At the interface, 1 Si and 1 Ni lie off the contact's own sites, and are counted with it. The bonds from the semiconductor to the contact, up to 1.2 times the sum of the covalent radii, are 8 Si–Ni of 2.30 to 2.79 Å and 7 Si–Si of 2.32 to 2.61 Å. The slab has 30 Å of the semiconductor under 17 Å of the contact. The contact's far face is held on the strained crystal's sites, and is bare. Hydrogen closes every bond of the semiconductor's far face. The learned potential PET-MAD searched over where each crystal ends and how the two lie, with single atoms of Ni and Si added or removed, and r²SCAN relaxed 10 of its lowest structures. The lowest of those was taken. Short anneals with that potential then found no lower arrangement of the same atoms, and in r²SCAN another is only 0.07 eV higher. The search may have missed a lower structure, and kept only abrupt ones, so any mixing or further reaction of the two crystals is left out. The structure wasn't compared with a measured one.", "definitions": "The segregation energy is that of the cell with In on the lowest site found at the interface, less that with it on the lowest found in one side's interior, both in place of Si. It is negative where the dopant prefers the interface, which reaches from about 3.4 Å under the boundary to 3.7 Å over it. The boundary is the height at which Si, below, meets NiSi. The energies in sites count from that lowest site at the interface. Every cell is neutral and has one dopant, so in an interior too the dopants form a sheet. Its carriers can pass to the other side, 1 to 2 nm away, so that reference isn't a bulk crystal's at a set Fermi level. The shift is the doped cell's barrier for electrons less the clean cell's, from the electrostatic potential at the deep atoms of each side, so that it includes any band bending in the first 1 to 2 nm. The barrier for holes changes by as much the other way. A barrier lies between the Fermi level and a band edge of bulk Si, and is negative where the Fermi level is in that band. In was also tried in place of Ni or as an interstitial, with DFT only where the potential put that near the lowest. Sites that replace different atoms are compared at the chemical potentials that the crystals Si and NiSi set.", "warnings": ["In r²SCAN the fit leaves NiSi under a mean tension of 3.5 GPa, which can move a misfitting dopant's energy there by tenths of an eV from a relaxed film's."], "dopant_density_in_1e14_per_cm2": 1.12, "segregation_energy_eV": {"from the interior of Si": {"r2SCAN": -1.49, "HSE06": -1.75}, "from the interior of NiSi": {"r2SCAN": -1.0, "HSE06": -1.06}}, "electron_barrier_shift_eV": {"r2SCAN": -0.04, "HSE06": -0.04}, "lowest_site_at_the_interface": {"relaxed_in": "r2SCAN", "place": "the first atomic layer of Si", "sort": "in place of Si", "height_over_the_boundary_A": 0.1, "neighbours": "5 Si at 2.59 to 2.99 Å and 2 Ni at 2.66 to 2.95 Å", "replaces_atom": 138}, "partition_energy_eV": {"inside NiSi less inside Si": {"r2SCAN": -0.49, "HSE06": -0.69}}, "barriers_eV": {"r2SCAN": {"clean": {"for electrons": 0.67, "for holes": 0.11}, "doped": {"for electrons": 0.63, "for holes": 0.15}}, "HSE06": {"clean": {"for electrons": 0.9, "for holes": 0.25}, "doped": {"for electrons": 0.86, "for holes": 0.29}}}, "at_a_lower_density_in_r2SCAN": {"dopant_density_in_1e14_per_cm2": 0.56, "segregation_energy_eV": {"from the interior of Si": -1.55, "from the interior of NiSi": -0.95}, "electron_barrier_shift_eV": -0.02, "neighbours_at_the_interface": "5 Si at 2.59 to 2.99 Å and 2 Ni at 2.66 to 2.97 Å"}, "over_all_sorts_of_site_in_r2SCAN": {"lowest_sort": {"at the interface": "as an interstitial", "inside Si": "in place of Si", "inside NiSi": "in place of Si"}, "segregation_energy_eV": {"from the interior of Si": -1.55, "from the interior of NiSi": -1.06}, "electron_barrier_shift_eV": -0.15}, "sites": [{"relaxed_in": "r2SCAN", "place": "the interior of Si", "sort": "in place of Si", "height_over_the_boundary_A": -13.6, "neighbours": "4 Si at 2.52 to 2.54 Å", "replaces_atom": 74, "counts_as_the_interface": false, "energy_eV": {"r2SCAN": 1.49, "HSE06": 1.75}}, {"relaxed_in": "r2SCAN", "place": "the seventh atomic layer of Si", "sort": "in place of Si", "height_over_the_boundary_A": -8.1, "neighbours": "4 Si at 2.53 to 2.55 Å", "replaces_atom": 96, "counts_as_the_interface": false, "energy_eV": {"r2SCAN": 1.39}}, {"relaxed_in": "r2SCAN", "place": "the third atomic layer of Si", "sort": "in place of Si", "height_over_the_boundary_A": -2.5, "neighbours": "4 Si at 2.57 to 2.63 Å", "replaces_atom": 148, "counts_as_the_interface": true, "energy_eV": {"r2SCAN": 0.79, "HSE06": 0.93}, "electron_barrier_shift_eV": {"r2SCAN": 0.04, "HSE06": 0.12}}, {"relaxed_in": "r2SCAN", "place": "the first atomic layer of Si", "sort": "in place of Si", "height_over_the_boundary_A": 0.1, "neighbours": "2 Ni at 2.58 to 2.72 Å and 2 Si at 2.60 to 2.65 Å", "replaces_atom": 120, "counts_as_the_interface": true, "energy_eV": {"r2SCAN": 0.11}, "electron_barrier_shift_eV": {"r2SCAN": -0.04}}, {"relaxed_in": "r2SCAN", "place": "the first atomic layer of Si", "sort": "in place of Si", "height_over_the_boundary_A": 0.1, "neighbours": "5 Si at 2.59 to 2.99 Å and 2 Ni at 2.66 to 2.95 Å", "replaces_atom": 138, "counts_as_the_interface": true, "energy_eV": {"r2SCAN": 0.0, "HSE06": 0.0}, "electron_barrier_shift_eV": {"r2SCAN": -0.04, "HSE06": -0.04}}, {"relaxed_in": "r2SCAN", "place": "the interface", "sort": "as an interstitial", "height_over_the_boundary_A": 0.3, "neighbours": "4 Si at 2.59 to 2.94 Å and 4 Ni at 2.67 to 3.09 Å", "largest_move_of_another_atom_A": 1.4, "counts_as_the_interface": true, "energy_eV": {"r2SCAN": -0.06, "HSE06": -0.18}, "electron_barrier_shift_eV": {"r2SCAN": -0.15, "HSE06": -0.18}}, {"relaxed_in": "r2SCAN", "place": "the second atomic layer of NiSi", "sort": "in place of Si", "height_over_the_boundary_A": 1.0, "neighbours": "4 Ni at 2.59 to 2.68 Å and 1 Si at 2.76 Å", "replaces_atom": 177, "moved_off_that_site_A": 0.5, "counts_as_the_interface": true, "energy_eV": {"r2SCAN": 0.03, "HSE06": 0.04}, "electron_barrier_shift_eV": {"r2SCAN": -0.03, "HSE06": -0.04}}, {"relaxed_in": "r2SCAN", "place": "the second atomic layer of NiSi", "sort": "in place of Si", "height_over_the_boundary_A": 1.1, "neighbours": "4 Ni at 2.52 to 2.76 Å and 2 Si at 2.67 to 2.80 Å", "replaces_atom": 185, "counts_as_the_interface": true, "energy_eV": {"r2SCAN": 0.31}, "electron_barrier_shift_eV": {"r2SCAN": -0.01}}, {"relaxed_in": "r2SCAN", "place": "the interior of NiSi", "sort": "in place of Si", "height_over_the_boundary_A": 8.4, "neighbours": "6 Ni at 2.49 to 2.57 Å and 2 Si at 2.81 to 2.84 Å", "replaces_atom": 243, "counts_as_the_interface": false, "energy_eV": {"r2SCAN": 1.0, "HSE06": 1.06}}, {"relaxed_in": "r2SCAN", "place": "the interior of NiSi", "sort": "in place of Si", "height_over_the_boundary_A": 9.7, "neighbours": "6 Ni at 2.49 to 2.56 Å and 2 Si at 2.81 to 2.83 Å", "replaces_atom": 249, "counts_as_the_interface": false, "energy_eV": {"r2SCAN": 1.04}}], "change_in_an_electrons_potential_energy": {"about": "In r²SCAN, with the dopant on that lowest site: the median over the other atoms in slices of 4 Å, against the deep atoms of Si.", "height_over_the_boundary_A": [-29, -26, -22, -18, -14, -10, -5, -2, 2, 6, 10, 14, 16], "eV": [0.0, 0.0, 0.0, 0.0, 0.0, 0.0, -0.01, 0.0, 0.0, 0.03, 0.04, 0.04, 0.04]}, "structures": {"about": "Cartesian positions in Å, both relaxed in r²SCAN. The doped one has the lowest site at the interface, and began from PET-MAD's relaxed structure. Atoms count from 1.", "cell": [[3.8496, 7.6993, 0.0], [-7.6993, 7.6993, 0.0], [0.0, 0.0, 60.9708]], "boundary_z": 37.75, "held_atoms": [1, 2, 9, 10, 17, 18, 25, 26, 33, 34, 41, 42, 49, 50, 51, 52, 53, 54, 55, 56, 57, 58, 59, 60, 204, 205, 206, 207, 220, 221, 222, 223, 236, 237, 238, 239, 252, 253, 254, 255, 268, 269, 270, 271], "clean": ["Si 3.535 7.681 7.873", "Si 0.033 1.907 9.158", "Si -5.745 5.756 10.518", "Si -5.783 7.681 11.877", "Si -0.008 11.530 13.237", "Si -3.854 5.755 14.597", "Si 1.920 9.605 15.958", "Si -1.929 3.830 17.319", "Si -0.315 3.832 7.873", "Si 0.033 5.756 9.159", "Si -5.746 9.605 10.518", "Si 1.917 3.831 11.877", "Si -3.858 7.680 13.237", "Si -3.854 9.605 14.598", "Si -1.929 5.755 15.958", "Si -1.929 7.679 17.318", "Si -0.315 7.681 7.873", "Si 0.033 9.606 9.159", "Si 1.954 5.756 10.518", "Si 1.917 7.681 11.877", "Si -3.858 11.530 13.237", "Si -3.854 13.454 14.597", "Si -1.929 9.605 15.958", "Si -1.929 11.529 17.319", "Si -0.315 11.531 7.873", "Si -3.817 5.756 9.159", "Si -1.896 1.906 10.518", "Si -1.933 3.831 11.877", "Si 3.842 7.680 13.237", "Si -0.005 1.906 14.597", "Si -1.930 13.454 15.958", "Si -5.779 7.679 17.318", "Si -4.165 7.681 7.873", "Si -3.817 9.606 9.159", "Si -1.896 5.756 10.518", "Si -1.933 7.681 11.877", "Si -0.008 3.831 13.237", "Si -0.005 5.755 14.597", "Si -5.779 9.605 15.958", "Si -5.779 11.529 17.319", "Si -4.164 11.531 7.873", "Si -3.816 13.456 9.159", "Si -1.896 9.605 10.518", "Si -1.933 11.530 11.877", "Si -0.008 7.680 13.237", "Si -0.005 9.605 14.598", "Si 1.920 5.755 15.958", "Si 1.920 7.679 17.318", "H 2.062 7.680 7.670", "H -7.448 7.681 6.500", "H 0.252 3.832 6.500", "H -1.788 3.831 7.670", "H -1.788 7.683 7.670", "H 0.252 7.680 6.501", "H -1.788 11.531 7.670", "H -3.599 3.832 6.500", "H -5.638 7.681 7.670", "H -3.597 7.682 6.500", "H -5.637 11.531 7.671", "H -3.597 11.531 6.501", "Si -3.854 15.378 18.679", "Si -0.004 1.904 20.039", "Si -1.928 13.454 21.402", "Si -5.778 7.680 22.763", "Si -0.003 11.527 24.118", "Si -3.856 5.751 25.477", "Si 1.924 9.603 26.849", "Si -1.931 3.830 28.212", "Si -3.853 15.369 29.562", "Si -0.005 3.830 18.680", "Si -0.004 5.755 20.040", "Si -5.779 9.603 21.399", "Si -5.778 11.527 22.759", "Si -3.853 7.681 24.125", "Si -3.852 9.607 25.487", "Si -1.932 5.746 26.836", "Si -1.925 7.673 28.185", "Si -0.009 3.836 29.577", "Si -0.004 7.679 18.678", "Si -0.004 9.603 20.039", "Si 1.921 5.755 21.402", "Si 1.921 7.679 22.764", "Si -3.852 11.526 24.119", "Si -3.852 13.449 25.479", "Si -1.923 9.611 26.846", "Si -1.925 11.536 28.213", "Si -0.003 7.657 29.543", "Si -0.004 11.529 18.680", "Si -3.854 5.755 20.040", "Si 1.921 9.602 21.400", "Si -1.928 3.829 22.758", "Si -3.853 15.379 24.125", "Si -0.003 1.907 25.485", "Si -1.929 13.452 26.841", "Si -5.780 7.679 28.197", "Si -0.003 11.531 29.582", "Si -3.854 7.679 18.678", "Si -3.854 9.603 20.039", "Si -1.929 5.756 21.401", "Si -1.928 7.680 22.763", "Si -0.004 3.827 24.118", "Si -0.004 5.748 25.481", "Si -5.779 9.610 26.848", "Si -5.777 11.531 28.218", "Si -3.848 7.685 29.541", "Si -3.854 11.529 18.680", "Si -3.853 13.454 20.041", "Si -1.929 9.602 21.399", "Si -1.928 11.526 22.758", "Si -0.003 7.679 24.126", "Si 0.000 9.606 25.484", "Si 1.923 5.744 26.839", "Si 1.926 7.666 28.195", "Si -3.847 11.535 29.580", "Si -0.022 1.896 30.914", "Si -5.741 5.768 32.292", "Si -5.772 7.706 33.649", "Si 0.009 11.466 35.071", "Si -4.063 5.712 36.398", "Si -1.727 1.905 37.974", "Si -0.002 5.762 30.946", "Si -5.784 9.593 32.247", "Si -5.773 11.502 33.606", "Si -3.907 7.696 35.088", "Si -3.691 9.689 36.354", "Si -2.002 5.783 37.556", "Si -0.018 9.568 30.900", "Si 1.926 5.772 32.310", "Si 1.911 7.706 33.685", "Si -3.771 11.503 34.866", "Si -3.848 13.397 36.214", "Si -2.267 7.785 38.707", "Si -3.834 5.784 30.920", "Si 1.890 9.587 32.263", "Si -1.997 3.822 33.589", "Si 0.010 0.012 35.015", "Si 0.012 1.956 36.363", "Si -2.168 13.195 37.837", "Si -3.844 9.594 30.916", "Si -1.930 5.791 32.313", "Si -1.928 7.685 33.750", "Si -0.072 3.782 34.877", "Si -0.032 5.691 36.228", "Si -5.747 10.341 37.471", "Si -3.840 13.460 30.950", "Si -1.921 9.555 32.285", "Si -1.840 11.497 33.589", "Si 0.027 7.764 35.120", "Si 0.037 9.645 36.636", "Si 1.928 5.040 37.331", "Ni -5.861 9.662 39.691", "Ni 0.779 4.334 40.373", "Si -3.802 9.717 38.960", "Si -4.628 11.447 40.749", "Ni -2.969 8.458 42.410", "Ni -4.143 10.689 43.003", "Si -5.232 9.022 41.822", "Si 1.263 3.597 43.589", "Ni -0.466 6.515 39.768", "Ni -1.244 9.086 40.318", "Si 1.891 6.129 39.381", "Si 0.825 8.195 40.809", "Ni 2.346 5.218 42.394", "Ni 1.210 7.523 43.044", "Si 0.089 5.824 41.917", "Si -1.030 8.241 43.635", "Ni -2.566 11.567 39.612", "Ni -3.786 13.638 40.447", "Si -0.415 10.983 39.132", "Si -5.179 5.426 40.746", "Ni 0.052 9.830 42.382", "Ni -1.050 12.223 43.012", "Si -2.165 10.650 41.739", "Si -3.324 12.884 43.521", "Ni 2.879 8.185 39.696", "Ni -2.376 2.676 40.278", "Si -6.408 7.429 39.241", "Si -0.033 2.162 40.918", "Ni -6.016 6.835 42.350", "Ni 0.485 1.402 43.096", "Si 3.219 7.462 41.904", "Si -1.842 2.031 43.618", "Ni -3.042 5.229 39.689", "Ni -4.279 7.652 40.189", "Si -1.078 4.114 39.054", "Si -2.252 6.872 41.066", "Ni -0.762 3.649 42.432", "Ni -1.870 5.993 43.142", "Si -2.930 4.332 41.829", "Si -4.090 6.748 43.606", "Ni -1.899 9.864 37.856", "Ni -5.660 9.812 45.120", "Ni 0.883 4.401 45.786", "Si -3.396 9.184 44.576", "Si -4.540 11.441 46.317", "Ni -2.997 8.345 47.832", "Ni -5.662 9.812 50.557", "Ni 0.883 4.413 51.214", "Ni -4.153 10.652 48.504", "Si -3.394 9.131 50.017", "Si -5.266 9.025 47.302", "Si 1.271 3.621 49.037", "Si -4.553 11.446 51.802", "Ni -3.007 8.348 53.259", "Ni -4.162 10.658 53.937", "Si -5.272 9.029 52.725", "Si 1.272 3.640 54.471", "Ni -0.269 6.713 45.117", "Ni -1.424 9.052 45.796", "Si 1.985 6.023 44.569", "Si 0.834 8.346 46.332", "Ni 2.389 5.254 47.828", "Ni -0.272 6.728 50.559", "Ni -1.425 9.032 51.223", "Ni 1.233 7.555 48.509", "Si 1.997 6.041 50.020", "Si 0.123 5.926 47.297", "Si -1.034 8.247 49.049", "Si 0.834 8.366 51.802", "Ni 2.382 5.269 53.259", "Ni 1.227 7.579 53.937", "Si 0.117 5.949 52.725", "Si -1.038 8.259 54.471", "Ni -2.580 11.380 45.085", "Ni -3.731 13.657 45.746", "Si -0.329 10.685 44.543", "Si -1.472 12.988 46.323", "Ni 0.073 9.875 47.836", "Ni -2.580 11.353 50.559", "Ni -3.732 13.654 51.218", "Ni -1.078 12.191 48.509", "Si -0.315 10.665 50.019", "Si -2.190 10.575 47.287", "Si -3.342 12.871 49.044", "Si -1.473 12.986 51.803", "Ni 0.073 9.888 53.259", "Ni -1.082 12.198 53.937", "Si -2.192 10.569 52.725", "Si -3.347 12.879 54.471", "Ni 2.803 8.238 45.111", "Ni -2.222 2.855 45.793", "Si -6.454 7.588 44.573", "Si 0.059 2.181 46.320", "Ni -6.080 6.805 47.826", "Ni 2.806 8.269 50.560", "Ni -2.194 2.874 51.222", "Ni 0.459 1.401 48.505", "Si -6.474 7.587 50.016", "Si 3.204 7.461 47.295", "Si -1.810 2.081 49.048", "Si 0.065 2.207 51.802", "Ni -6.087 6.809 53.259", "Ni 0.458 1.419 53.937", "Si 3.197 7.489 52.725", "Si -1.807 2.100 54.471", "Ni -3.364 5.193 45.120", "Ni -4.494 7.520 45.782", "Si -1.099 4.472 44.618", "Si -2.240 6.822 46.326", "Ni -0.705 3.707 47.825", "Ni -3.352 5.193 50.558", "Ni -4.503 7.495 51.216", "Ni -1.845 6.022 48.505", "Si -1.086 4.501 50.016", "Si -2.967 4.398 47.293", "Si -4.109 6.712 49.042", "Si -2.245 6.828 51.801", "Ni -0.697 3.729 53.259", "Ni -1.852 6.039 53.937", "Si -2.962 4.410 52.725", "Si -4.117 6.719 54.471"], "doped": ["Si 3.535 7.681 7.760", "Si 0.033 1.907 9.046", "Si -5.742 5.761 10.407", "Si -5.764 7.687 11.768", "Si 0.015 11.539 13.130", "Si -3.820 5.766 14.491", "Si 1.959 9.619 15.854", "Si -1.879 3.846 17.217", "Si -0.315 3.832 7.760", "Si 0.033 5.756 9.046", "Si -5.742 9.610 10.407", "Si 1.936 3.837 11.768", "Si -3.835 7.690 13.130", "Si -3.820 9.616 14.492", "Si -1.891 5.769 15.854", "Si -1.879 7.695 17.216", "Si -0.315 7.681 7.760", "Si 0.033 9.606 9.046", "Si 1.958 5.761 10.407", "Si 1.936 7.687 11.768", "Si -3.835 11.539 13.130", "Si -3.820 13.465 14.491", "Si -1.891 9.619 15.854", "Si -1.879 11.545 17.217", "Si -0.315 11.531 7.760", "Si -3.817 5.756 9.046", "Si -1.892 1.911 10.407", "Si -1.914 3.837 11.768", "Si 3.864 7.690 13.130", "Si 0.030 1.917 14.492", "Si -1.891 13.468 15.854", "Si -5.729 7.695 17.216", "Si -4.165 7.681 7.760", "Si -3.817 9.606 9.046", "Si -1.892 5.761 10.407", "Si -1.914 7.687 11.768", "Si 0.015 3.840 13.129", "Si 0.030 5.766 14.491", "Si -5.741 9.619 15.854", "Si -5.729 11.545 17.217", "Si -4.164 11.531 7.761", "Si -3.816 13.456 9.046", "Si -1.892 9.610 10.407", "Si -1.914 11.536 11.768", "Si 0.015 7.690 13.130", "Si 0.030 9.616 14.492", "Si 1.959 5.769 15.854", "Si 1.971 7.695 17.216", "H 2.062 7.680 7.557", "H -7.448 7.681 6.387", "H 0.252 3.832 6.387", "H -1.788 3.831 7.557", "H -1.788 7.683 7.558", "H 0.252 7.680 6.388", "H -1.788 11.531 7.558", "H -3.599 3.832 6.387", "H -5.638 7.681 7.557", "H -3.597 7.682 6.387", "H -5.637 11.531 7.558", "H -3.597 11.531 6.388", "Si -3.800 15.397 18.578", "Si 0.062 1.925 19.940", "Si -1.858 13.478 21.305", "Si -5.696 7.706 22.667", "Si 0.083 11.554 24.024", "Si -3.756 5.780 25.384", "Si 2.024 9.637 26.761", "Si -1.815 3.867 28.123", "Si -3.733 15.401 29.473", "Si 0.050 3.849 18.579", "Si 0.062 5.776 19.942", "Si -5.708 9.627 21.302", "Si -5.696 11.552 22.664", "Si -3.767 7.710 24.031", "Si -3.756 9.637 25.395", "Si -1.828 5.780 26.744", "Si -1.814 7.706 28.097", "Si 0.114 3.874 29.489", "Si 0.050 7.698 18.578", "Si 0.062 9.624 19.940", "Si 1.991 5.779 21.305", "Si 2.003 7.705 22.668", "Si -3.767 11.555 24.025", "Si -3.753 13.481 25.386", "Si -1.825 9.644 26.757", "Si -1.814 11.572 28.125", "Si 0.110 7.696 29.457", "Si 0.050 11.549 18.579", "Si -3.788 5.776 19.941", "Si 1.991 9.627 21.302", "Si -1.846 3.854 22.662", "Si -3.767 15.409 24.031", "Si 0.093 1.938 25.394", "Si -1.825 13.485 26.749", "Si -5.664 7.713 28.108", "Si 0.114 11.577 29.490", "Si -3.800 7.698 18.578", "Si -3.787 9.624 19.940", "Si -1.859 5.780 21.304", "Si -1.846 7.705 22.668", "Si 0.082 3.856 24.025", "Si 0.096 5.780 25.387", "Si -5.678 9.643 26.758", "Si -5.662 11.569 28.126", "Si -3.730 7.724 29.458", "Si -3.800 11.549 18.579", "Si -3.787 13.475 19.942", "Si -1.859 9.626 21.302", "Si -1.846 11.551 22.663", "Si 0.083 7.709 24.031", "Si 0.096 9.636 25.394", "Si 2.026 5.780 26.747", "Si 2.038 7.701 28.109", "Si -3.733 11.575 29.495", "Si 0.130 1.930 30.820", "Si -5.623 5.809 32.223", "Si -5.631 7.738 33.597", "Si 0.183 11.487 34.994", "Si -3.624 5.776 36.255", "Si -1.696 1.898 37.923", "Si 0.117 5.800 30.862", "Si -5.638 9.621 32.175", "Si -5.637 11.536 33.524", "Si -3.720 7.770 34.992", "Si -3.628 9.744 36.296", "Si -1.641 5.825 37.492", "Si 0.121 9.617 30.805", "Si 2.045 5.812 32.232", "Si 2.058 7.764 33.590", "Si -3.645 11.560 34.808", "Si -3.735 13.459 36.147", "Si -2.244 7.773 38.660", "Si -3.720 5.824 30.841", "Si 2.044 9.626 32.153", "Si -1.847 3.845 33.493", "Si 0.136 0.078 34.959", "Si 0.072 2.019 36.317", "In -1.803 13.119 37.846", "Si -3.707 9.636 30.835", "Si -1.812 5.830 32.229", "Si -1.774 7.750 33.634", "Si 0.070 3.822 34.795", "Si 0.216 5.764 36.087", "Si -5.689 10.380 37.431", "Si -3.721 13.498 30.871", "Si -1.772 9.625 32.196", "Si -1.701 11.553 33.538", "Si 0.172 7.837 35.011", "Si 0.089 9.677 36.579", "Si 2.085 5.073 37.277", "Ni -5.824 9.748 39.687", "Ni 0.723 4.332 40.375", "Si -3.785 9.696 38.910", "Si -4.649 11.459 40.760", "Ni -3.025 8.402 42.396", "Ni -4.195 10.659 43.015", "Si -5.269 9.002 41.793", "Si 1.212 3.588 43.568", "Ni -0.473 6.547 39.727", "Ni -1.326 9.052 40.332", "Si 1.871 6.064 39.359", "Si 0.767 8.217 40.819", "Ni 2.310 5.215 42.389", "Ni 1.164 7.513 43.035", "Si 0.037 5.826 41.887", "Si -1.070 8.229 43.609", "Ni -2.563 11.418 39.750", "Ni -3.798 13.628 40.436", "Si -0.420 10.849 39.136", "Si -5.285 5.389 40.813", "Ni 0.043 9.830 42.373", "Ni -1.086 12.207 43.034", "Si -2.193 10.582 41.830", "Si -3.375 12.867 43.537", "Ni 2.745 8.171 39.673", "Ni -2.362 2.724 40.246", "Si -6.559 7.615 39.435", "Si -0.051 2.134 40.872", "Ni -6.084 6.837 42.353", "Ni 0.440 1.391 43.073", "Si 3.165 7.455 41.879", "Si -1.865 2.021 43.615", "Ni -3.286 5.245 39.597", "Ni -4.312 7.644 40.068", "Si -1.107 4.158 39.038", "Si -2.322 6.822 40.994", "Ni -0.817 3.630 42.391", "Ni -1.924 5.982 43.090", "Si -2.998 4.347 41.770", "Si -4.146 6.731 43.606", "Ni -1.875 9.848 37.813", "Ni -5.701 9.803 45.110", "Ni 0.838 4.391 45.770", "Si -3.437 9.157 44.570", "Si -4.578 11.431 46.308", "Ni -3.024 8.337 47.824", "Ni -5.675 9.807 50.557", "Ni 0.874 4.408 51.214", "Ni -4.175 10.643 48.498", "Si -3.408 9.128 50.014", "Si -5.293 9.018 47.295", "Si 1.251 3.614 49.039", "Si -4.563 11.442 51.802", "Ni -3.007 8.349 53.259", "Ni -4.162 10.658 53.937", "Si -5.272 9.029 52.725", "Si 1.272 3.640 54.471", "Ni -0.311 6.702 45.098", "Ni -1.459 9.038 45.778", "Si 1.947 6.016 44.567", "Si 0.799 8.335 46.323", "Ni 2.359 5.244 47.822", "Ni -0.289 6.723 50.556", "Ni -1.436 9.031 51.219", "Ni 1.207 7.547 48.503", "Si 1.981 6.038 50.017", "Si 0.094 5.918 47.286", "Si -1.055 8.238 49.045", "Si 0.822 8.359 51.802", "Ni 2.382 5.269 53.259", "Ni 1.227 7.579 53.937", "Si 0.117 5.949 52.725", "Si -1.038 8.259 54.471", "Ni -2.614 11.363 45.084", "Ni -3.765 13.648 45.750", "Si -0.349 10.669 44.545", "Si -1.502 12.976 46.316", "Ni 0.049 9.866 47.828", "Ni -2.595 11.350 50.555", "Ni -3.741 13.651 51.215", "Ni -1.099 12.181 48.500", "Si -0.331 10.662 50.013", "Si -2.215 10.562 47.280", "Si -3.365 12.863 49.039", "Si -1.484 12.983 51.801", "Ni 0.073 9.888 53.259", "Ni -1.082 12.198 53.937", "Si -2.192 10.569 52.725", "Si -3.347 12.879 54.471", "Ni 2.768 8.229 45.108", "Ni -2.242 2.849 45.790", "Si -6.497 7.583 44.567", "Si 0.028 2.174 46.319", "Ni -6.104 6.796 47.821", "Ni 2.791 8.263 50.557", "Ni -2.209 2.869 51.218", "Ni 0.438 1.395 48.503", "Si -6.487 7.583 50.012", "Si 3.176 7.455 47.294", "Si -1.831 2.072 49.044", "Si 0.053 2.203 51.800", "Ni -6.087 6.809 53.259", "Ni 0.458 1.419 53.937", "Si 3.197 7.489 52.725", "Si -1.807 2.100 54.471", "Ni -3.389 5.185 45.113", "Ni -4.533 7.503 45.780", "Si -1.140 4.467 44.580", "Si -2.270 6.811 46.325", "Ni -0.726 3.701 47.827", "Ni -3.365 5.189 50.557", "Ni -4.513 7.492 51.212", "Ni -1.868 6.016 48.504", "Si -1.100 4.497 50.016", "Si -2.987 4.390 47.290", "Si -4.131 6.702 49.039", "Si -2.255 6.823 51.803", "Ni -0.697 3.729 53.259", "Ni -1.852 6.039 53.937", "Si -2.962 4.410 52.725", "Si -4.117 6.719 54.471"]}, "run_times": ["r²SCAN relaxation in our DFT code, 35 runs (271 to 272 atoms): 355 to 974 s each on 16 vCPUs (AMD EPYC).", "search of the dopant's sites with the learned potential PET-MAD (271 atoms): 2,375 s on 16 vCPUs (AMD EPYC).", "r²SCAN single point in our DFT code, 16 runs (2 to 272 atoms): 3 to 324 s each on 16 vCPUs (AMD EPYC).", "r²SCAN single point in our DFT code, 18 runs (271 to 542 atoms): 308 to 808 s each on 32 vCPUs (AMD EPYC).", "HSE06 single point in our DFT code, 7 runs (271 to 272 atoms): 552 to 1,133 s each on 60 vCPUs (AMD EPYC, Intel Xeon).", "HSE06 single point in our DFT code, 7 runs (271 to 272 atoms): 386 to 474 s each on 32 vCPUs (AMD EPYC).", "HSE06 single point in our DFT code (2 atoms): 7 s on 16 vCPUs (AMD EPYC).", "r²SCAN relaxation in our DFT code, 4 runs (542 atoms): 669 to 1,337 s each on 60 vCPUs (AMD EPYC, Intel Xeon).", "r²SCAN band edges of a bulk crystal in our DFT code, 2 runs (2 atoms): 5 s each on 16 vCPUs (AMD EPYC).", "HSE06 band edges of a bulk crystal in our DFT code (2 atoms): 7 s on 16 vCPUs (AMD EPYC)."]}